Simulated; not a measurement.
{"formula": "HfAs8O18", "space_group": "C2/c", "property": "point defect", "of": {"defect": "Cl on O's site", "site": ["O", "8f", 0.1955, 0.4354, 0.5558]}, "method": {"name": "DD-RSH-CAM supercell at one k-point, with the atoms held where r²SCAN left them after a search in PBEsol, and corrected for its size", "program": "VASP 6.6.1, with our DFT code for the band gap and the permittivities, and pydefect 0.10.1 for the correction", "known_error": "Seventeen donors' levels were 0.19 eV from measured ones on average, but the six deeper than 0.1 eV were 0.4 off and the worst 1.7."}, "notes": ["VASP then ran DD-RSH-CAM on four of the defect's structures and on the perfect cell, with the atoms held. Those are the states that were stable in r²SCAN or might become so, and the hybrid hasn't tested any other charge. The valence-band top is the perfect cell's highest level, moved by r²SCAN's step from its k-point to the true top, and the gap of 6.8 eV is DD-RSH-CAM's by our DFT code. These values leave out spin–orbit coupling, which hardly changes the ground state's gap. DD-RSH-CAM's share of exact exchange falls from 100% at short range to 28% at long range, which is the inverse of the crystal's electronic permittivity, and is half way between at 0.4 Å. Where a band edge is made of d levels whose shell isn't full, DD-RSH-CAM's gap can be far too wide: by 1 to 3 eV in the monoxides from MnO to NiO (Liu et al., 2020, J. Phys.: Condens. Matter 32, 015502). In our tests it is 0.7 eV too wide in TiO₂, whose shell is empty, and in LiCoO₂, whose cobalt has no moment, it is 6.5 eV where HSE06 gives 4.2.", "Only the nearest neighbours are listed, so longer bonds may be left out.", "The remaining notes are on the crystal's structure and ground state.", "The gap in r²SCAN is typically 20 to 30% too narrow, by our tests."], "caution": "Some of these results are doubtful; see the notes after them.", "values": {"host_band_gap_eV": 6.82, "stable_charges": [1, -1], "transition_levels": [{"charges": "+1/-1", "above_valence_band_eV": 3.56, "below_conduction_band_eV": 3.26}]}, "structure": {"cell": {"a": 17.928, "b": 4.88, "c": 17.132, "beta": 98.29}, "sites": [["Hf", "4e", 0, 0.2089, 0.25], ["As", "8f", 0.0029, 0.284, 0.6007], ["As", "8f", 0.125, 0.3014, 0.4823], ["As", "8f", 0.1425, 0.2919, 0.7741], ["As", "8f", 0.1953, 0.3327, 0.1364], ["O", "8f", 0.0355, 0.0245, 0.8559], ["O", "8f", 0.0458, 0.4593, 0.1542], ["O", "8f", 0.0672, 0.1385, 0.5476], ["O", "8f", 0.0687, 0.3878, 0.9718], ["O", "8f", 0.0898, 0.4639, 0.3072], ["O", "8f", 0.0984, 0.0259, 0.7276], ["O", "8f", 0.1955, 0.4354, 0.5558], ["O", "8f", 0.2021, 0.1931, 0.8572], ["O", "8f", 0.206, 0.4108, 0.7153]], "relaxed_in": "r²SCAN", "starting_structure": "a guess, made by putting other elements into another crystal's structure, and relaxing or resizing it with learned potentials"}, "ground_state": {"method": "r²SCAN", "program": "our DFT code", "energy_above_hull_meV_per_atom": 0, "magnetic_order": "none"}, "notes_on_the_results": {"notes": ["Charges from +1 to −1 were calculated, in a supercell of 108 atoms whose images lie 9.3 Å apart. There, at one mean-value k-point, away from Γ, VASP relaxed 14 defect structures with PBEsol, and then, with r²SCAN, the best at each charge that the defect held. A relaxation stops, often at its first step in the second functional, once it is predicted to gain under 4 meV more in the first or 8 meV in the second, and that gain is counted. One that runs out of steps may have up to 50 meV left. The size correction (after Kumagai and Oba) uses a static permittivity of 8.6 to 10.4 by axis. Of three sites it is on the one that is lowest at a charge of +1, by 0.53 and 0.63 eV in PBEsol. Its other charges were started only there, and on another site its levels may differ. Of the nine sites that O has, only three were calculated.", "As the Fermi level rises through the gap, the defect's charge goes from +1 to −1. (+1/−1) lies 3.56 eV above the valence-band top and 3.26 eV below the conduction-band bottom. It takes more than one electron at once (negative U), and there the charge 0 lies 0.92 eV higher.", "Counting from the valence-band top, the study from r²SCAN's energies, in HSE06's gap of 5.1 eV, has (+1/−1) at 2.37 eV. That puts (+1/−1) 2.78 eV below HSE06's conduction-band bottom.", "At a charge of +1, it has 2 As at 2.34 to 2.53 Å and 1 O at 2.71 Å, where O had 2 As at 1.78 Å and 1 O at 2.53 Å, and lies 0.5 Å off the site. At a charge of −1, it has 1 As at 2.24 Å, where O had 2 As at 1.78 Å (of which 1 As is now 3.75 Å away), and lies 1.9 Å off the site, and one O atom has moved 2.0 Å towards the defect's site.", "At a charge of −1, DD-RSH-CAM leaves a force of 1.4 eV/Å, net of any in the perfect cell, on an atom, so that state might gain up to some tenths of an eV by relaxing."]}, "run_times": {"this_property": ["Our DFT code, r²SCAN DFPT permittivity and Born charges with their ground state (54 atoms, 15 k-points, further k-points of its own for the field's response): 96 s on 16 vCPUs (Intel Xeon).", "Our DFT code, RPA@r²SCAN dielectric matrix at one q-point with its ground state (54 atoms, 3 k-points, 3,094 empty bands, 100 eV screening cutoff): 8.6 min on 16 vCPUs (Intel Xeon).", "Our DFT code, DD-RSH-CAM single point (54 atoms, 15 k-points): 5.9 min on 32 vCPUs (Intel Xeon).", "Our DFT code, DD-RSH-CAM's screened stand-in single point with band energies (54 atoms, 15 k-points, bands at 5 k-points): 11 min on 32 vCPUs (Intel Xeon).", "Our DFT code, HSE06 single point with band energies (54 atoms, 15 k-points, bands at 5 k-points): 4.8 min on 32 vCPUs (AMD EPYC).", "Our DFT code, r²SCAN single point with band energies (54 atoms, 36 k-points, bands at 4 k-points): 12 s on 16 vCPUs (AMD EPYC).", "Our DFT code, r²SCAN DFPT Γ-point phonons, permittivity and Born charges with their ground state (54 atoms, 15 k-points, further k-points of its own for the field's response): 7.5 min on 16 vCPUs (Intel Xeon).", "pydefect, finite-size charge corrections, 24 runs: 2 to 4 s each on 4 vCPUs, summing to 68 s.", "Its runs, timed or not, include those on the perfect crystal, and the semilocal search for the defect's structures."]}}